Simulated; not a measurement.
{"formula": "PaP2", "space_group": "P4/nmm", "property": "plasma frequency and Fermi velocity", "method": {"name": "r²SCAN", "program": "The DFT code and BoltzTraP2 26.3.1", "known_error": "In our tests on 28 metals, its plasma frequencies missed the measured ones by 13% in the median and were mostly too high, most of all in the magnets Fe and FeSn, at 1.7 and 2.6 times the measured."}, "notes": ["BoltzTraP2 interpolated the bands from 2754 irreducible k-points. The sums over the Fermi surface are at 300 K, without spin–orbit coupling. The plasma frequency is Drude's, unscreened. All electrons are taken to have one mean free path λ, which isn't calculated. Correlations that make electrons heavier are left out.", "In reality an actinide's 5f bands are much changed by spin–orbit coupling and by correlation, which are left out, so these figures are only a rough guide wherever those bands reach the Fermi level.", "The remaining notes are on the crystal's structure and ground state.", "A real form can lie above another if it is made at high pressure or temperature. DFT can also misrank two forms, as r²SCAN puts rutile above anatase, and hcp Co above bcc.", "Few compounds of Pa have been made, so a missing competing phase is likelier than usual.", "DFT can miss strong correlation in the 5f bands of protactinium, so the real states at the Fermi level may be quite different."], "values": {"plasma_frequency_eV": 4.22, "rms_fermi_velocity_1e5_m_per_s": 5.37, "resistivity_times_mean_free_path_1e-16_ohm_m2": 16.0, "lowest_plasma_frequency_eV": 1.69, "highest_plasma_frequency_eV": 5.03, "resistivity_times_mean_free_path_along_best_axis_1e-16_ohm_m2": 11.7, "resistivity_times_mean_free_path_along_worst_axis_1e-16_ohm_m2": 63.2}, "structure": {"origin_choice": 2, "cell": {"a": 3.859, "c": 7.883}, "sites": [["Pa", "2c", 0.25, 0.25, 0.278], ["P", "2a", 0.75, 0.25, 0], ["P", "2c", 0.25, 0.25, 0.6385]], "relaxed_in": "r²SCAN", "starting_structure": "a calculated one from the Materials Project"}, "ground_state": {"method": "r²SCAN", "program": "dft", "energy_above_hull_meV_per_atom": 6, "magnetic_order": "none"}, "notes_on_the_results": {"notes": ["The plasma frequency is 5.03 eV in the ab plane and 1.69 along c, with a root mean square of 4.22. On their own k-mesh, these sums have 0.46 states per eV and atom at the Fermi level.", "The resistivity times λ is 11.7 × 10⁻¹⁶ Ω m² in the ab plane and 63.2 along c, with a harmonic mean of 16.0.", "The remaining notes are on the crystal's structure and ground state.", "The crystal lies 6 meV per atom above another structure of this formula, one built by analogy with a form of UP₂, in space group I4mm."]}, "run_times": {"this_property": ["r²SCAN single point with band energies, 2 runs (6 atoms, 384 k-points): 14 s (bands at 72 k-points) and 18 s (bands at 175 k-points) on 4 vCPUs (AMD EPYC).", "r²SCAN single point with band energies, 8 runs (6 atoms, 384 k-points): from 7 s (bands at 320 k-points) to 19 s (bands at 1,377 k-points) on 16 vCPUs (AMD EPYC), summing to 93 s.", "BoltzTraP2, band interpolation and Boltzmann transport, 5 runs (6 atoms, 5 bands): from 8 s (72 irreducible k-points) to 91 s (2,754 irreducible k-points) on 4 vCPUs (AMD EPYC), summing to 2.3 min.", "Together these used 36 vCPU-minutes."]}}